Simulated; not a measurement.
{"formula": "Cs2SrCu2Cl6", "space_group": "C2/m", "property": "Bader charges", "method": {"name": "r²SCAN+rVV10, with Bader's analysis of the density", "program": "our DFT code", "known_error": "In our tests on over 100 crystals, our DFT code's and VASP's mean charges of an element differed by 0.01 e in the median, and by about 0.3 e at most, in perchlorates, where our DFT code's match a calculation with all the electrons."}, "notes": ["A Bader charge is not an oxidation state: in a salt it's usually smaller, and in an alloy it also counts how the atoms share the space.", "Our own script averages the atoms' charges, and gives any maximum of the density on a bond between two like atoms of a non-metal or metalloid to those atoms.", "The remaining notes are on the crystal's structure and ground state.", "r²SCAN binds monovalent Cu in halides too weakly against divalent Cu and the metal, by 0.3 to 0.5 eV for each Cu atom in our tests against measurement. So it makes the real CuCl, CuBr and CuI unstable, and halides with less Cu too stable.", "r²SCAN+rVV10 puts Cu's and Ag's filled d levels too high, so such a compound's gap is typically 1 to 2 eV too narrow, and can close."], "values": {"mean_charges_e": {"Cs": 0.88, "Sr": 1.6, "Cu": 0.59, "Cl": -0.76}, "mean_basin_volumes_Å3": {"Cs": 39.4, "Sr": 18.2, "Cu": 15.2, "Cl": 33.4}}, "structure": {"cell": {"a": 13.102, "b": 7.546, "c": 7.766, "beta": 121.26}, "sites": [["Cs", "4i", 0.234, 0, 0.7169], ["Sr", "2a", 0, 0, 0], ["Cu", "4i", 0.4465, 0, 0.3037], ["Cl", "4i", 0.2524, 0, 0.1945], ["Cl", "8j", 0.0354, 0.2509, 0.298]], "relaxed_in": "r²SCAN+rVV10", "starting_structure": "a calculated one from the Alexandria database"}, "ground_state": {"method": "r²SCAN+rVV10", "program": "our DFT code", "energy_above_hull_meV_per_atom": 48, "magnetic_order": "none"}, "run_times": {"this_property": ["Our DFT code, r²SCAN+rVV10 single point with Bader charges (11 atoms, 120 k-points): 13 s on 16 vCPUs (Intel Xeon)."]}}